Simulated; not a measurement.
{"formula": "NaMnCm3Ti3O12", "space_group": "P1", "property": "magnetic ground state among collinear orders", "method": {"name": "r²SCAN+U (U = 1.7 eV on Mn and 1.4 eV on Ti)", "program": "dft", "known_error": "On oxides and halides with a U in our tests, it told rightly whether a magnet has a net moment or is an antiferromagnet in 158 of 184, missed measured ordered moments by 0.3 μB on average, and gave an order to 10 of 11 that really have none."}, "notes": ["The moments are spins alone, and a site's is that within a sphere whose radius is about 0.4 of its atom's shortest bond.", "A label such as Cm1 counts that element's sites, in the structure's order.", "The values with spin–orbit coupling rest on a further run, with no atom moved and the spins started along c. All the others leave it out.", "One compound that might be among its lowest competing phases, Na₅Mn₆Cm₁₁Ti₁₀O₄₈ (structure by analogy, space group P1, with 80 atoms in its primitive cell), went uncalculated, so the energy above the hull may be too low.", "Nearly all the compounds of Cm from which the hull is built are copies of like elements' compounds, so a missing competing phase is likelier than usual.", "The fillings of the 5f orbitals in these states weren't compared, so some of the difference between them may not be a coupling of the spins.", "In our tests on oxides, the gap in r²SCAN with a U missed measured ones by 0.5 eV on average, and was about as often too wide as too narrow."], "caution": "Some of these results are doubtful; see the notes after them.", "structure": {"cell": {"a": 5.421, "b": 5.623, "c": 7.787, "alpha": 89.95, "beta": 90.09, "gamma": 90.09}, "sites": [["Na", "1a", -0.0004, 0.0163, 0.006], ["Mn", "1a", 0.5057, 0.9896, 0.243], ["Cm", "1a", 0.016, 0.9274, 0.4897], ["Cm", "1a", 0.4903, 0.4296, 0.4943], ["Cm", "1a", 0.5199, 0.5479, 0.008], ["Ti", "1a", 0.0085, 0.4713, 0.7501], ["Ti", "1a", 0.0028, 0.4785, 0.2384], ["Ti", "1a", 0.5192, 0.986, 0.7604], ["O", "1a", 0.0911, 0.4566, 0.9961], ["O", "1a", 0.1955, 0.2064, 0.3106], ["O", "1a", 0.208, 0.2036, 0.6946], ["O", "1a", 0.2841, 0.6932, 0.7004], ["O", "1a", 0.2889, 0.6769, 0.2977], ["O", "1a", 0.415, 0.9554, 0.9839], ["O", "1a", 0.5968, 0.0122, 0.5146], ["O", "1a", 0.6988, 0.2893, 0.7937], ["O", "1a", 0.6999, 0.3094, 0.216], ["O", "1a", 0.7836, 0.7692, 0.7946], ["O", "1a", 0.814, 0.7658, 0.2105], ["O", "1a", 0.9143, 0.5085, 0.5083]], "relaxed_in": "r²SCAN+U (U = 1.7 eV on Mn and 1.4 eV on Ti)", "starting_structure": "a guess, made by putting other elements into another crystal's structure, with its cell estimated from like compounds, by learned potentials and a fit to DFT's volumes"}, "values": {"magnetic_order": "antiferromagnetic", "kind_of_order_is_decided_in_this_method": true, "net_moment_μB_per_formula_unit": 0.0, "site_moments_μB": {"Mn": [4.08, -4.08], "Cm1": [6.36, -6.36], "Cm2": [6.38, -6.38], "Cm3": [6.36, -6.36], "Ti3": [0.04, -0.04]}, "with_spin_orbit": {"sizes_of_spin_moments_μB": {"Mn": 4.08, "Cm": 6.19}}, "without_it_on_the_same_k_points": {"sizes_of_spin_moments_μB": {"Mn": 4.08, "Cm": 6.37}}, "list_of_orders": [{"order": "the ground state's order (spins opposed in all of the Cm3–Mn pairs at 3.11 Å, all of the Cm1–Mn pairs at 3.31 Å, none of the Cm3–Mn pairs at 3.62 Å, all of the Cm2–Cm3 pairs at 4.05 Å, none of the Cm1–Cm3 pairs at 5.11 Å, none at 5.14 Å and none at 5.30 Å)", "energy_meV_per_magnetic_atom": -25}, {"order": "spins opposed in all of the Cm3–Mn pairs at 3.11 Å, all of the Cm1–Mn pairs at 3.31 Å, all of the Cm3–Mn pairs at 3.62 Å, all of the Cm2–Cm3 pairs at 4.05 Å, none of the Cm1–Cm3 pairs at 5.11 Å, none at 5.14 Å and all at 5.30 Å", "energy_meV_per_magnetic_atom": -25}, {"order": "spins opposed in all of the Cm3–Mn pairs at 3.11 Å, all of the Cm1–Mn pairs at 3.31 Å, none of the Cm3–Mn pairs at 3.62 Å, none of the Cm2–Cm3 pairs at 4.05 Å, none of the Cm1–Cm3 pairs at 5.11 Å, none at 5.14 Å and all at 5.30 Å", "energy_meV_per_magnetic_atom": -25}, {"order": "Cm opposed to Mn (spins opposed in all of the Cm3–Mn pairs at 3.11 Å, all of the Cm1–Mn pairs at 3.31 Å, all of the Cm3–Mn pairs at 3.62 Å, none of the Cm2–Cm3 pairs at 4.05 Å, none of the Cm1–Cm3 pairs at 5.11 Å, none at 5.14 Å and none at 5.30 Å)", "energy_meV_per_magnetic_atom": -24}, {"order": "spins opposed in all of the Cm3–Mn pairs at 3.11 Å, none of the Cm1–Mn pairs at 3.31 Å, all of the Cm3–Mn pairs at 3.62 Å, none of the Cm2–Cm3 pairs at 4.05 Å, all of the Cm1–Cm3 pairs at 5.11 Å, all at 5.14 Å and all at 5.30 Å", "energy_meV_per_magnetic_atom": -21}, {"order": "parallel spins", "energy_meV_per_magnetic_atom": 0}]}, "ground_state": {"method": "r²SCAN+U", "program": "dft", "energy_above_hull_meV_per_atom": 11}, "notes_on_the_results": {"notes": ["By their coarse meshes of k-points, the list's energies can be several meV off.", "Spins are opposed in all of the Cm3–Mn pairs at 3.09 Å and in all of the Cm2–Mn pairs at 3.16 Å. The spins form (012) layers 1.3 to 1.9 Å apart, two up and two down. The pairs that O bridges at over 140° are Cm–O–Cm at 5.08 to 5.32 Å (157 to 164°), all parallel.", "This is the lowest state found from 36 collinear starts. The list's distances and energies, per Mn or Cm atom, are from rougher runs with fewer k-points, on the structure relaxed from parallel spins. With the two compared states relaxed and with the full k-points, this state lies 26 meV per Mn or Cm atom below parallel spins. The list leaves out further states, from −24 up."]}}